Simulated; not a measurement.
{"formula": "Sr2CaNbO6", "space_group": "C2/m", "property": "orbital make-up of the electronic states", "method": {"name": "r²SCAN, with Löwdin's projections of the states", "program": "our DFT code", "known_error": "In our tests on 61 crystals, our DFT code and VASP agreed within 0.05 eV on a centre and 1 point on a share nine times in ten, but another choice of orbitals often changes a share by 10 to 60% of itself, and typically moves a centre by 0.1 eV, or by 0.3 for an early metal's d and 0.7 for a metal's p."}, "notes": ["Our DFT code projects the states on free atoms' orbitals, made orthogonal by Löwdin's method, and our own script averages over energy, so counts and shares are approximate.", "A shell's centre is the mean energy of the middle 80% of its filled states, over all its element's atoms, and its marks are the means around their 10% and 90% points. Its count includes its share of the bonds, so a formally empty shell has one too.", "What a shell has below the lowest energy that is counted, as in the 2s bands of N, O and F, is left out, so its count can be short.", "Energies are from the Fermi level, and states are counted down to −12 eV. A shell may have gaps between its marks, so its centre is a mean and needn't be a level. Weight in a distant band can pull a mark far out, and the centre too.", "Densities of states are of both spins, and are converged to about 5%, except beside narrow peaks and in dips. Those at the Fermi level are averaged over about 0.1 eV, so beside a steep edge they take in its tail.", "The rest of the states lies in shells that aren't named, such as most elements' outer s, or in no orbital, as between the atoms. Most metals' empty p shells aren't projected on, so their neighbours' counts and shares take in part of that weight.", "The empty d shells of Sr and Ca are projected on for the shares, and not for the counts.", "The d shells of Sr and Ca are wide enough to take in part of the neighbours' states, so their weight at the Fermi level can be too high.", "The remaining notes are on the crystal's structure and ground state.", "r²SCAN can give a metal moments that are too large, or that the real one lacks, and can choose the wrong order."], "caution": "The crystal's structure or ground state is in some doubt; see the notes after the results.", "values": {"filled_shells": {"Nb 4d": {"electrons_per_atom": 2.5, "centre_eV": -3.16, "lower_mark_eV": -3.5, "upper_mark_eV": -2.6}, "O 2p": {"electrons_per_atom": 5.1, "centre_eV": -1.57, "lower_mark_eV": -3.3, "upper_mark_eV": -0.4}}, "states_at_the_fermi_level_per_eV_per_atom": 0.6, "mean_states_per_eV_per_atom_in_ranges_from_the_fermi_level": {"−1.5 to 0 eV": 1.1, "−0.3 to 0 eV": 0.73, "0 to 0.3 eV": 0.34, "0 to 1.5 eV": 0.067}, "shares_at_the_fermi_level_percent": {"O 2p": 95, "Sr 4d": 2, "Ca 3d": 1, "the rest": 2}, "states_at_the_fermi_level_per_eV_per_atom_of_its_element": {"Sr 4d": 0.068, "Ca 3d": 0.048, "Nb 4d": 0.011, "O 2p": 0.95}}, "structure": {"cell": {"a": 10.099, "b": 5.891, "c": 5.895, "beta": 124.73}, "sites": [["Sr", "4i", 0.2471, 0, 0.7287], ["Ca", "2a", 0, 0, 0], ["Nb", "2d", 0, 0.5, 0.5], ["O", "4i", 0.2719, 0, 0.1738], ["O", "8j", 0.0555, 0.2646, 0.3262]], "relaxed_in": "r²SCAN", "starting_structure": "a calculated one from the Alexandria database"}, "ground_state": {"method": "r²SCAN", "program": "our DFT code", "energy_above_hull_meV_per_atom": 109, "magnetic_order": "ferromagnetic"}, "notes_on_the_results": {"notes": ["Within 1.5 eV of the Fermi level the density of states, per eV and atom and averaged over about 0.1 eV, is highest (1.57) at −0.65 eV. It stays above half of that from −1.33 to −0.18 eV. Within 1.5 eV of the Fermi level it is lowest (0.000) at the upper end of that range.", "The remaining notes are on the crystal's structure and ground state.", "The crystal's carriers and moments are those of holes in its anions' p bands. A functional without exact exchange spreads such holes too far, and so can a hybrid on the same symmetric structure. A real crystal would probably trap them, on single anions or in bonds between two, and not be a magnetic metal."]}, "run_times": {"this_property": ["Our DFT code, r²SCAN single point with density of states, 2 runs (10 atoms, 8×8×8 k-mesh, 14×14×14 k-mesh for the density of states, spin-polarised): 70 to 98 s each on 16 vCPUs (AMD EPYC).", "Of these, the runs added for the analysis of the shells (methods run: r²SCAN) used 26 vCPU-minutes.", "Of these, the runs added for the analysis of the Fermi level (methods run: r²SCAN) used 19 vCPU-minutes.", "A calculation may also rest on runs that weren't added for it."]}}